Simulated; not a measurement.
{"formula": "Cs5TcO4F2", "space_group": "Amm2", "property": "refractive index and optical absorption", "method": {"name": "r²SCAN+rVV10 by independent particles, moved to HSE06's gap, without excitons, local fields, phonons or spin–orbit coupling", "program": "dft", "known_error": "We have no test on magnets, and in our tests on 54 other crystals with direct gaps over 1.2 eV, it missed the refractive index measured below the gap by 3% on average."}, "notes": ["The onsets share the error of HSE06's gap. In our one test on a magnet of a 4d or 5d metal HSE06's gap was about 2 eV wider than the measured one, and in 44 magnetic insulators of 3d metals it missed by 0.7 eV on average.", "The remaining notes are on the crystal's structure and ground state.", "Without a U, the gap in r²SCAN+rVV10 of a compound with moments on an open d shell can be several times too narrow.", "r²SCAN+rVV10 can choose the wrong magnetic order, or give one to a crystal that really has none."], "caution": "Some of these results are doubtful; see the notes after them.", "structure": {"cell": {"a": 8.402, "b": 10.399, "c": 6.941}, "sites": [["Cs", "2a", 0, 0, 0], ["Cs", "8f", 0.2652, 0.1821, 0.4928], ["Tc", "2b", 0.5, 0, -0.0052], ["O", "4c", 0.3232, 0, 0.1484], ["O", "4e", 0.5, 0.1385, 0.8299], ["F", "4d", 0, 0.2314, 0.7486]], "relaxed_in": "r²SCAN+rVV10", "starting_structure": "a calculated one from the Alexandria database"}, "values": {"refractive_index_at_long_wavelengths": 1.72, "electronic_permittivity": 2.95, "refractive_index_at_589_nm": 1.76, "refractive_index_at_589_nm_by_polarisation": {"along a": 1.76, "along b": 1.75, "along c": 1.76}, "birefringence_at_long_wavelengths": 0.01, "birefringence_at_589_nm": 0.01, "abbe_number": null, "onset_of_direct_absorption_at_1_per_μm_eV": 2.87, "onset_above_band_gap_eV": 0.44, "onset_of_direct_absorption_at_10_per_μm_eV": 5.92, "direct_absorption_at_589_nm_per_μm": 0, "efficiency_of_an_ideal_solar_cell_0.5_μm_thick_by_direct_absorption_percent": 6.4}, "ground_state": {"method": "r²SCAN+rVV10", "program": "dft", "energy_above_hull_meV_per_atom": 41, "magnetic_order": "antiferromagnetic", "kind_of_order_is_decided_in_this_method": false}, "notes_on_the_results": {"notes": ["Every transition is moved up by 1.26 eV, which makes the least direct gap 2.52 eV, as in HSE06. The band gap in HSE06 is 2.44 eV, and without phonons nothing is absorbed between the two.", "The transition across r²SCAN+rVV10's least direct gap is forbidden or nearly so: its Kane energy 2|p|²/m is under 0.01 eV. No transition at that point up to 3.0 eV higher has a mean Kane energy of 1 eV.", "Direct absorption that is under 1 per μm, but can still matter in a thick piece, begins at the least direct gap of 2.52 eV.", "Some polarisation reaches 1 per μm at 2.81 eV, and at 2.89 eV all of them do, a spread of 0.09 eV. By axis, it is first reached at 2.81 eV along a, 2.86 eV along b and 2.89 eV along c.", "Up to 10 eV, the mean ε₂, smoothed by 0.1 eV, has peaks of 0.51 at 3.3 eV, 2.1 at 6.1 eV, 2.3 at 6.9 eV and 2.8 at 8.9 eV.", "The mean index rises by 0.0493 from 656 to 486 nm, for an Abbe number of 15.4, which doesn't count, since the crystal absorbs at or near those wavelengths.", "Sunlight (AM1.5G) offers 7.0 mA/cm² above the band gap of 2.44 eV, of which a film 500 nm thick on a mirror, with no reflection at its front, absorbs 3.3 by direct transitions. With only the radiative loss of a perfect absorber with that gap, a film's efficiency would be 6.4%. That is as uncertain as the absorption near the edge.", "The shift exceeds the gap that it corrects, so the strength of the absorption near the edge is uncertain. Where that absorption is strong, the index is uncertain too, even at long wavelengths. In a magnet one shift for all transitions is crude, and those within an ion's own shell, which colour many such crystals, are missing.", "The order of its spins splits polarisations that the given structure makes alike, so the spread of the onsets is unsure, and the birefringence may owe something to that order.", "The remaining notes are on the crystal's structure and ground state.", "The magnetic order is undecided, since the lowest states are too close to rank with confidence."]}, "run_times": {"this_property": ["HSE06 single point with band energies (24 atoms, 18 k-points, bands at 6 k-points, spin-polarised): 57 s on 32 vCPUs (Intel Xeon).", "r²SCAN+rVV10 single point with independent-particle optics (24 atoms, 90 k-points, 218 bands, k·p interpolation between the k-points, spin-polarised): 1.8 min on 16 vCPUs (AMD EPYC).", "r²SCAN+rVV10 single point with independent-particle optics (24 atoms, 90 k-points, 1 k-point for the optics, 46 empty bands, spin-polarised): 1.7 min on 16 vCPUs (Intel Xeon).", "Together these used 87 vCPU-minutes."]}}